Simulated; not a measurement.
{"formula": "Ba3Si6O9N4", "space_group": "P3", "property": "electronic permittivity and Born charges", "method": {"name": "HSE06 perturbation theory, with the ions held, on the structure from r²SCAN", "program": "dft", "known_error": "In our tests of HSE06 on 19 crystals without moments, the electronic permittivity was typically 2% from the measured one, and at worst 35% too low."}, "notes": ["Those differ slightly, which adds to the error of any difference between the runs, and can by itself fail a check.", "The indices and the reflectance, at normal incidence, hold well below the gap and above the vibrations, and the polarisability is by Clausius and Mossotti's relation. A single permittivity is a mean over directions, and the single index and the reflectance follow from the mean electronic permittivity. The principal indices are listed lowest first, and the birefringence is their spread.", "Tensors have x along a and y in the plane of a and b, and a Born tensor is that of the atom at its site's listed position, with a row for each direction of the field. An element's sites are numbered in the structure's order.", "The structure's stability wasn't tested in HSE06.", "The remaining notes are on the crystal's structure and ground state.", "The gap in r²SCAN is typically 20 to 30% too narrow, by our tests."], "caution": "Some of these results are doubtful; see the notes after them.", "structure": {"cell": {"a": 7.256, "c": 6.796}, "sites": [["Ba", "1a", 0, 0, 0], ["Ba", "1b", "1/3", "2/3", 0.1277], ["Ba", "1c", "2/3", "1/3", 0.1891], ["Si", "3d", 0.0403, 0.7868, 0.4843], ["Si", "3d", 0.451, 0.0738, 0.6962], ["O", "3d", 0.0097, 0.7205, 0.257], ["O", "3d", 0.1188, 0.4107, 0.5447], ["O", "3d", 0.3924, 0.016, 0.9226], ["N", "1a", 0, 0, 0.5333], ["N", "3d", 0.4251, 0.2942, 0.6319]], "relaxed_in": "r²SCAN", "starting_structure": "a calculated one from the Materials Project"}, "values": {"electronic_permittivity": 3.04, "refractive_index": 1.74, "principal_refractive_indices": [1.73, 1.751, 1.751], "birefringence": 0.021, "reflectance_below_the_gap": 0.074, "electronic_polarisability_Å3_per_formula_unit": 29.9, "electronic_permittivity_tensor": [[3.07, 0, 0], [0, 3.07, 0], [0, 0, 2.99]], "born_charges_e": [{"site": "Ba1", "mean": 2.66, "tensor": [[2.57, -0.02, 0], [0.02, 2.57, 0], [0, 0, 2.85]]}, {"site": "Ba2", "mean": 2.75, "tensor": [[2.87, 0.04, 0], [-0.04, 2.87, 0], [0, 0, 2.51]]}, {"site": "Ba3", "mean": 2.66, "tensor": [[2.65, -0.01, 0], [0.01, 2.65, 0], [0, 0, 2.69]]}, {"site": "Si1", "mean": 3.14, "tensor": [[2.9, 0, -0.13], [0.27, 3.61, -0.11], [0, 0, 2.9]]}, {"site": "Si2", "mean": 3.09, "tensor": [[3.4, 0.23, 0.08], [-0.01, 2.88, -0.07], [-0.1, -0.18, 2.99]]}, {"site": "O1", "mean": -1.99, "tensor": [[-1.68, 0.07, 0.1], [0.03, -1.96, -0.11], [0.09, -0.12, -2.33]]}, {"site": "O2", "mean": -1.92, "tensor": [[-2.63, 0.42, 0.72], [0.42, -1.61, -0.09], [0.62, -0.07, -1.53]]}, {"site": "O3", "mean": -1.94, "tensor": [[-1.71, -0.07, 0.01], [-0.03, -1.73, 0.3], [0.08, 0.33, -2.39]]}, {"site": "N1", "mean": -2.29, "tensor": [[-2.62, 0.07, 0], [-0.07, -2.62, 0], [0, 0, -1.62]]}, {"site": "N2", "mean": -2.3, "tensor": [[-2.51, -0.19, -0.54], [-0.18, -2.62, -0.11], [-0.47, -0.09, -1.78]]}]}, "ground_state": {"method": "r²SCAN", "program": "dft", "energy_above_hull_meV_per_atom": 0, "magnetic_order": "none"}, "notes_on_the_results": {"notes": ["The field's k-mesh was a little too coarse. So HSE06's response is corrected by two thirds of the change that r²SCAN shows from that mesh to a converged one, since HSE06's electronic permittivity changed by about that share in our tests. Uncorrected, the mean electronic permittivity is 3.03."]}, "run_times": {"this_property": ["HSE06 single point (22 atoms, 9 k-points): 12 s on 16 vCPUs (AMD EPYC).", "HSE06 DFPT permittivity and Born charges with their ground state (22 atoms, 9 k-points): 4.2 min on 16 vCPUs (AMD EPYC).", "r²SCAN DFPT permittivity and Born charges with their ground state (22 atoms, 9 k-points): 19 s on 16 vCPUs (AMD EPYC).", "r²SCAN DFPT permittivity and Born charges with their ground state (22 atoms, 4×4×4 k-mesh, 4×4×4 k-mesh for the density and further k-points of its own for the field's response): 13 s on 16 vCPUs (AMD EPYC).", "Together these used 78 vCPU-minutes."]}}